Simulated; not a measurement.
{"formula": "CaSe4Br6", "space_group": "P-1", "property": "effective masses", "method": {"name": "r²SCAN+rVV10 without spin–orbit coupling or phonons, as the bare bands' conductivity masses, averaged over each edge's carriers at 300 K", "program": "The DFT code and BoltzTraP2 26.3.1", "known_error": "In our tests against HSE06 with spin–orbit coupling, r²SCAN's mean masses were 8% off for the electrons of 12 semiconductors and 13% off for the holes of nine, which were mostly too light."}, "notes": ["A carrier's mass is the harmonic mean over directions.", "The distance to the next band is the least at one k-point, among the states within 0.1 eV of the edge.", "Coordinates of k are in the reciprocal axes of the conventional cell.", "The remaining notes are on the crystal's structure and ground state.", "The gap of a halide in r²SCAN+rVV10 is typically 25 to 35% too narrow, by our tests."], "caution": "The crystal's structure or ground state is in some doubt; see the notes after the results.", "structure": {"cell": {"a": 6.583, "b": 7.034, "c": 8.155, "alpha": 81.2, "beta": 61.56, "gamma": 86.57}, "sites": [["Ca", "1a", 0, 0, 0], ["Se", "2i", 0.087, 0.5438, 0.66], ["Se", "2i", 0.2302, 0.6231, 0.3151], ["Br", "2i", 0.1229, 0.1383, 0.2612], ["Br", "2i", 0.2885, 0.6796, 0.9431], ["Br", "2i", 0.3612, 0.2218, 0.6424]], "relaxed_in": "r²SCAN+rVV10", "starting_structure": "a calculated one from the Alexandria database"}, "values": {"electron_mass_mₑ": 1.3, "electron_masses_by_direction_mₑ": {"at 20° from the normal to the ac plane": 0.63, "at 18° from a": 1.6, "normal to the ab plane": 12}, "electron_density_of_states_mass_mₑ": 3.0, "effective_density_of_conduction_states_at_300_K_per_cm3": 1.3e+20, "conduction_bottom_at": "near k = (0.32, −0.12, 0.4)", "distance_to_the_next_conduction_band_eV": 0.06, "hole_mass_mₑ": 1.7, "hole_masses_by_direction_mₑ": {"at 7° from b": 1.1, "at 11° from the normal to the bc plane": 2.0, "at 14° from c": 3.2}, "hole_density_of_states_mass_mₑ": 2.8, "effective_density_of_valence_states_at_300_K_per_cm3": 1.2e+20, "valence_top_at": "near k = (0.12, 0.15, 0.22)", "distance_to_the_next_valence_band_eV": 0.1}, "ground_state": {"method": "r²SCAN+rVV10", "program": "dft", "energy_above_hull_meV_per_atom": 44, "magnetic_order": "none"}, "notes_on_the_results": {"notes": ["The remaining notes are on the crystal's structure and ground state.", "The crystal's relaxation moved far from the starting structure."]}, "run_times": {"this_property": ["r²SCAN+rVV10 single point with band energies, 5 runs (11 atoms, 36 k-points): from 11 s (bands at 91 k-points) to 26 s (bands at 320 k-points) on 16 vCPUs (Intel Xeon), summing to 99 s.", "r²SCAN+rVV10 single point with band energies (11 atoms, 36 k-points, bands at 2 k-points): 22 s on 4 vCPUs (Intel Xeon).", "BoltzTraP2, band interpolation and Boltzmann transport (11 atoms, 6 bands, 603 irreducible k-points): 5 s on 4 vCPUs (Intel Xeon).", "Together these used 28 vCPU-minutes."]}}